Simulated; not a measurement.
{"formula": "ZrPd8Al2", "space_group": "Immm", "property": "plasma frequency and Fermi velocity", "method": {"name": "r²SCAN", "program": "The DFT code and BoltzTraP2 26.3.1", "known_error": "In our tests on 28 metals, its plasma frequencies missed the measured ones by 13% in the median and were mostly too high, most of all in the magnets Fe and FeSn, at 1.7 and 2.6 times the measured."}, "notes": ["BoltzTraP2 interpolated the bands from 1513 irreducible k-points. The sums over the Fermi surface are at 300 K, without spin–orbit coupling. The plasma frequency is Drude's, unscreened. All electrons are taken to have one mean free path λ, which isn't calculated. Correlations that make electrons heavier are left out."], "structure": {"cell": {"a": 4.017, "b": 6.898, "c": 12.298}, "sites": [["Zr", "2a", 0, 0, 0], ["Pd", "4h", 0, 0.1987, 0.5], ["Pd", "4j", 0.5, 0, 0.1492], ["Pd", "8l", 0, 0.2809, 0.1652], ["Al", "4i", 0, 0, 0.3132]], "relaxed_in": "r²SCAN", "starting_structure": "a calculated one from the Alexandria database"}, "values": {"plasma_frequency_eV": 4.19, "rms_fermi_velocity_1e5_m_per_s": 5.41, "resistivity_times_mean_free_path_1e-16_ohm_m2": 16.7, "lowest_plasma_frequency_eV": 3.66, "highest_plasma_frequency_eV": 4.72, "resistivity_times_mean_free_path_along_best_axis_1e-16_ohm_m2": 14.0, "resistivity_times_mean_free_path_along_worst_axis_1e-16_ohm_m2": 18.7}, "ground_state": {"method": "r²SCAN", "program": "dft", "energy_above_hull_meV_per_atom": 55, "magnetic_order": "none"}, "notes_on_the_results": {"notes": ["The plasma frequency is 4.72 eV along b, 4.13 along a and 3.66 along c, with a root mean square of 4.19. On their own k-mesh, these sums have 0.36 states per eV and atom at the Fermi level.", "The resistivity times λ is 14.0 × 10⁻¹⁶ Ω m² along b, 18.1 along a and 18.7 along c, with a harmonic mean of 16.7."]}, "run_times": {"this_property": ["r²SCAN single point with band energies, 8 runs (11 atoms, 300 k-points): from 10 s (bands at 93 k-points) to 21 s (bands at 560 k-points) on 16 vCPUs (AMD EPYC), summing to 2.2 min.", "BoltzTraP2, band interpolation and Boltzmann transport, 4 runs (11 atoms, 4 bands): from 6 s (93 irreducible k-points) to 13 s (1,513 irreducible k-points) on 4 vCPUs (Intel Xeon), summing to 32 s.", "Together these used 38 vCPU-minutes."]}}